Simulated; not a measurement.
{"formula": "BaNiS2", "space_group": "P4/nmm", "property": "vacancy", "of": {"defect": "Ni vacancy", "charge": 0}, "method": {"name": "r²SCAN supercell, relaxed in a fixed cell", "program": "dft", "known_error": "In 25 pure metals the vacancy's energy was 0.3 eV from the measured one on average and up to 1.1 eV off; no alloy or metallic compound was checked, and of magnetic compounds only two oxides, whose O vacancies were 0.3 and 0.9 eV too high."}, "notes": ["It is in an antiferromagnetic supercell of 64 atoms that repeats every 12.6 Å.", "In the compound the chemical potential of Ni is at most its element's, and wherever it is lower, the vacancy costs less by as much.", "The remaining notes are on the crystal's structure and ground state.", "Without a U, r²SCAN can turn an insulating sulfide or selenide with moments into a metal, as r²SCAN did GaV₄S₈ in our tests, though most such metals had no gap in HSE06 either.", "r²SCAN can give a metal moments that are too large, or that the real one lacks, and can choose the wrong order."], "caution": "The crystal's structure or ground state is in some doubt; see the notes after the results.", "structure": {"origin_choice": 2, "cell": {"a": 4.489, "c": 8.887}, "sites": [["Ba", "2c", 0.25, 0.25, 0.3044], ["Ni", "2c", 0.25, 0.25, 0.9168], ["S", "2a", 0.75, 0.25, 0], ["S", "2c", 0.25, 0.25, 0.6579]], "relaxed_in": "r²SCAN", "starting_structure": "a measured one from the Crystallography Open Database"}, "values": {"formation_energy_with_its_atom_put_in_its_element_eV": 1.04, "the_same_with_no_atom_moved_eV": 1.57, "element_as": "ferromagnetic fcc Ni (space group Fm-3m)", "change_of_net_moment_muB": 1.2}, "ground_state": {"method": "r²SCAN", "program": "dft", "energy_above_hull_meV_per_atom": 22, "magnetic_order": "antiferromagnetic"}, "notes_on_the_results": {"notes": ["Relaxing moves the nearest atoms: 5 S by 0.17 Å outwards on average.", "A learned potential (PET-OMat) gave DFT its first guess. It also pushed the atoms around this vacancy to look for other minima, and the lowest that it reached in that way led DFT to the form that counts. Such a search can miss a still lower one. Also relaxed: the same site from its first guess, 0.02 eV higher (its largest move is S's 0.18 Å).", "The remaining notes are on the crystal's structure and ground state.", "In its magnetic order, a distortion strains the crystal by up to 0.3%, which is averaged out in the structure that is given."]}, "run_times": {"this_property": ["The learned potential PET-OMat, relaxations of a supercell with a vacancy (63 atoms, 1 defect position): 33 s on 16 vCPUs (AMD EPYC).", "r²SCAN relaxation in a fixed cell, 3 runs (16 k-points, spin-polarised): from 1.7 min (63 atoms, 4 steps) to 3.0 min (63 atoms, 9 steps) on 16 vCPUs (AMD EPYC), summing to 6.5 min.", "r²SCAN single point, 5 runs (spin-polarised): from 33 s (16 atoms, 500 k-points) to 10 min (63 atoms, 5×5×5 k-mesh) on 16 vCPUs (AMD EPYC), summing to 29 min.", "r²SCAN single point (16 atoms, 64 k-points, spin-polarised): 32 s on 4 vCPUs (AMD EPYC).", "Together these used 9.5 vCPU-hours.", "Its runs, timed or not, include those on the perfect crystal, but not any shared ones behind its element's energy."]}}